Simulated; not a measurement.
{"formula": "Mg3Pd2Cu", "space_group": "Cmmm", "property": "optical response and colour of a metal", "method": {"name": "r²SCAN", "program": "dft", "known_error": "In our tests on 21 metals, its reflectance near 633 nm missed the measured one by 4 percentage points in the median, but by 19 to 28 in copper, TiN and AuAl₂, and in an earlier test by 38 in VN."}, "notes": ["The spectrum is that of independent particles, without local fields or spin–orbit coupling. The free electrons' damping isn't calculated, but taken as 0.1 eV. The transitions between bands are smeared by 0.1 eV, and their lifetimes, which would smooth peaks and dips, are left out.", "A reflectance is a flat surface's at normal incidence, and the colour is that of its mirror reflection in daylight. They and ε are means over polarisations. The film is free-standing and has that mean ε, and the sunlight is AM1.5G. The sphere is far smaller than the wavelength, and a value for a range is a mean over photon energy.", "The lowest plasmon is taken as the first energy at which ε₁ rises through zero with an ε₂ under 2, or under 5 if that zero is sharp. The strongest peak of energy loss can lie far higher. Over 8 eV ε₁ often grazes zero, so the plasmon can be many eV wide, and another zero could have counted. Its energy hasn't been tested against measurement."], "structure": {"cell": {"a": 4.488, "b": 13.476, "c": 3.094}, "sites": [["Mg", "2a", 0, 0, 0], ["Mg", "4i", 0, 0.3329, 0], ["Pd", "4j", 0, 0.1647, 0.5], ["Cu", "2c", 0.5, 0, 0.5]], "relaxed_in": "r²SCAN", "starting_structure": "a calculated one from the Alexandria database"}, "values": {"unscreened_plasma_energy_of_free_electrons_eV": 7.45, "least_unscreened_plasma_energy_over_polarisations_eV": 6.73, "polarisation_of_plasmon_and_onset": "along a", "lowest_plasmon_eV": 11.83, "interband_onset_eV": null, "reflectance_percent": {"450 nm": 58, "550 nm": 62, "633 nm": 79, "650 nm": 82}, "permittivity_at_633_nm": {"ε1": -11, "ε2": 5.3}, "interband_ε2": {"0.5 eV": 73, "0.75 eV": 35, "1 eV": 15, "1.25 eV": 7.1, "1.5 eV": 4.5, "2 eV": 4.9, "3 eV": 7.1, "5 eV": 3.4}, "plasmonic_quality_−ε1/ε2_at_633_nm": 2.1, "colour_CIELAB": {"L*": 85, "a*": 6, "b*": 7, "C*": 9}, "sunlight_absorbed_by_an_opaque_piece_percent": 20, "daylight_through_a_10_nm_film_percent": 44, "width_of_hyperbolic_range_eV": 0.0, "absorption_of_a_small_sphere_in_water_um2_per_um3": {"400 to 700 nm": 28, "700 to 1350 nm": 1.4}, "mean_interband_ε2_from_800_to_2500_nm": 23}, "ground_state": {"method": "r²SCAN", "program": "dft", "energy_above_hull_meV_per_atom": 25, "magnetic_order": "none"}, "notes_on_the_results": {"notes": ["The free electrons' plasma energy is 7.45 eV (7.9 along a, 7.7 along b and 6.7 along c). The plasmon is given for light polarised along a, where the crystal conducts best. That polarisation's ε₁ first rises through zero at 7.24 eV, but with an ε₂ of 2.0 that is too damped to count as a plasmon. With such a loss a zero counts only if its width is under a fifth of its energy, and this one's width is 4.55 eV. The lowest zero that is sharp, or has little loss, is the plasmon at 11.83 eV.", "Up to 8 eV, the mean ε₂ of the transitions between bands has a local peak of 8.1 at 2.4 eV. For light polarised along a, the ε₂ of the transitions between bands is already over 1 at 0.3 eV, the lowest energy that is looked at, so no onset is given. A clear window, in which it stays under 1 just above the plasmon, is looked for only where the plasmon lies under 5 eV.", "At 633 nm, depending on the polarisation, it reflects 80% along a, 81% along b and 76% along c, a contrast of 5 points.", "The absorption of a small sphere of it in water has no strong, clear peak between 0.5 and 5 eV, but rises to 122 μm² per μm³ by 5 eV. The sphere's plasmon needs ε₁ near −3.5 and a small ε₂.", "From 7.14 eV to 7.47 eV, ε₁ is negative for one polarisation and positive for another. But to count as hyperbolic it has to be larger in size than ε₂ in both, and no such range is 0.05 eV wide. Within that stretch it comes nearest at 7.22 eV, where ε is −0.02 + 2.0i along a, −0.06 + 2.1i along b and 0.06 + 2.1i along c."]}, "run_times": {"this_property": ["r²SCAN single point with independent-particle optics (6 atoms, 640 k-points, 160-point k-mesh for the optics, 83 bands, k·p interpolation between the k-points): 60 s on 4 vCPUs (AMD EPYC)."]}}